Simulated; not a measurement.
{"formula": "CaC6", "space_group": "P6_3/mmc", "property": "electric field gradients and quadrupole couplings", "method": {"name": "r²SCAN", "program": "dft", "known_error": "In our tests on 74 crystals, 83 quadrupole couplings of various elements lay typically 10% from the measured ones, and within 25% four times in five, though small ones can be far off."}, "notes": ["The gradients are for atoms at rest. Vzz is the tensor's principal value of largest size. A coupling is the size of eQVzz/h, for the isotope's tabulated quadrupole moment Q (Stone, IAEA, INDC(NDS)-0833, 2021)."], "caution": "Some of these results are doubtful; see the notes after them.", "values": {"sites": {"Ca": {"Vzz_1e21_V_per_m2": -3.85, "asymmetry": 0.0, "Vzz_axis": "along c", "isotope": "43Ca", "quadrupole_coupling_size_MHz": 3.8, "highest_NQR_line_MHz": 0.814}, "C": {"Vzz_1e21_V_per_m2": 0.36, "asymmetry": 0.16}}}, "structure": {"cell": {"a": 4.33, "c": 8.908}, "sites": [["Ca", "2c", "1/3", "2/3", 0.25], ["C", "12i", 0.3333, 0, 0]], "relaxed_in": "r²SCAN", "starting_structure": "a calculated one from the Open Quantum Materials Database"}, "ground_state": {"method": "r²SCAN", "program": "dft", "energy_above_hull_meV_per_atom": 36, "magnetic_order": "none"}, "notes_on_the_results": {"notes": ["At C, a coarser mesh of k-points may change the gradient by up to a quarter, or by 0.04 × 10²¹ V/m² where it is small."]}, "run_times": {"this_property": ["r²SCAN single point with electric field gradients (14 atoms, 1,575 k-points): 3 s on 16 vCPUs (AMD EPYC).", "r²SCAN single point with electric field gradients (14 atoms, 864 k-points): 7 s on 4 vCPUs (AMD EPYC).", "Together these used 76 vCPU-seconds."]}}